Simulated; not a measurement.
{"formula": "Y3Pd2Ge3", "space_group": "Cmcm", "property": "optical response and colour of a metal", "method": {"name": "r²SCAN", "program": "dft", "known_error": "In our tests on 21 metals, its reflectance near 633 nm missed the measured one by 4 percentage points in the median, but by 19 to 28 in copper, TiN and AuAl₂, and in an earlier test by 38 in VN."}, "notes": ["The spectrum is that of independent particles, without local fields or spin–orbit coupling. The free electrons' damping isn't calculated, but taken as 0.1 eV. The transitions between bands are smeared by 0.1 eV, and their lifetimes, which would smooth peaks and dips, are left out.", "A reflectance is a flat surface's at normal incidence, and the colour is that of its mirror reflection in daylight. They and ε are means over polarisations. The film is free-standing and has that mean ε, and the sunlight is AM1.5G. The sphere is far smaller than the wavelength, and a value for a range is a mean over photon energy.", "The lowest plasmon is taken as the first energy at which ε₁ rises through zero with an ε₂ under 2, or under 5 if that zero is sharp. The strongest peak of energy loss can lie far higher. Over 8 eV ε₁ often grazes zero, so the plasmon can be many eV wide, and another zero could have counted. Its energy hasn't been tested against measurement."], "structure": {"cell": {"a": 4.316, "b": 10.518, "c": 14.404}, "sites": [["Y", "4c", 0, 0.1342, 0.25], ["Y", "8f", 0, 0.4078, 0.1083], ["Pd", "8f", 0, 0.3007, 0.6009], ["Ge", "4c", 0, 0.8428, 0.25], ["Ge", "8f", 0, 0.1099, 0.0388]], "relaxed_in": "r²SCAN", "starting_structure": "a calculated one from the Alexandria database"}, "values": {"unscreened_plasma_energy_of_free_electrons_eV": 2.66, "least_unscreened_plasma_energy_over_polarisations_eV": 1.7, "polarisation_of_plasmon_and_onset": "along a", "lowest_plasmon_eV": 14.96, "interband_onset_eV": null, "reflectance_percent": {"450 nm": 44, "550 nm": 44, "633 nm": 48, "650 nm": 48}, "permittivity_at_633_nm": {"ε1": 3.0, "ε2": 16}, "interband_ε2": {"0.5 eV": 25, "0.75 eV": 37, "1 eV": 30, "1.25 eV": 21, "1.5 eV": 19, "2 eV": 16, "3 eV": 11, "5 eV": 8.9}, "colour_CIELAB": {"L*": 73, "a*": 2, "b*": 1, "C*": 2}, "sunlight_absorbed_by_an_opaque_piece_percent": 51, "daylight_through_a_10_nm_film_percent": 31, "width_of_hyperbolic_range_eV": 0.0, "absorption_of_a_small_sphere_in_water_um2_per_um3": {"400 to 700 nm": 16, "700 to 1350 nm": 5.9}, "mean_interband_ε2_from_800_to_2500_nm": 27}, "ground_state": {"method": "r²SCAN", "program": "dft", "energy_above_hull_meV_per_atom": 5, "magnetic_order": "none"}, "notes_on_the_results": {"notes": ["The free electrons' plasma energy is 2.66 eV (3.3 along a, 2.8 along b and 1.7 along c). The plasmon is given for light polarised along a, where the crystal conducts best. That polarisation's ε₁ first rises through zero at 0.80 eV, but with an ε₂ of 17 that is too damped to count as a plasmon. The lowest zero that is sharp, or has little loss, is the plasmon at 14.96 eV.", "Up to 8 eV, the mean ε₂ of the transitions between bands has a local peak of 38 at 0.7 eV. For light polarised along a, the ε₂ of the transitions between bands is already over 1 at 0.3 eV, the lowest energy that is looked at, so no onset is given. A clear window, in which it stays under 1 just above the plasmon, is looked for only where the plasmon lies under 5 eV.", "At 633 nm, depending on the polarisation, it reflects 46% along a, 49% along b and 48% along c, a contrast of 3 points.", "The absorption of a small sphere of it in water has no strong, clear peak between 0.5 and 5 eV, but rises to 52 μm² per μm³ by 5 eV. The sphere's plasmon needs ε₁ near −3.5 and a small ε₂.", "From 4.46 eV to 5.35 eV, ε₁ is negative for one polarisation and positive for another, and that is the widest of several such stretches. But to count as hyperbolic it has to be larger in size than ε₂ in both, and no such range is 0.05 eV wide. Within that stretch it comes nearest at 4.60 eV, where ε is 0.42 + 10i along a, −0.58 + 8.6i along b and 1.1 + 10i along c."]}, "run_times": {"this_property": ["r²SCAN single point with independent-particle optics (16 atoms, 192 k-points, 256 bands, k·p interpolation between the k-points): 3.0 min on 16 vCPUs (Intel Xeon)."]}}